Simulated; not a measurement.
{"formula": "Ba3Ag3Al8", "space_group": "Immm", "property": "electric field gradients and quadrupole couplings", "method": {"name": "r²SCAN", "program": "dft", "known_error": "In our tests on 74 crystals, 83 quadrupole couplings of various elements lay typically 10% from the measured ones, and within 25% four times in five, though small ones can be far off."}, "notes": ["The gradients are for atoms at rest. Vzz is the tensor's principal value of largest size. A coupling is the size of eQVzz/h, for the isotope's tabulated quadrupole moment Q (Stone, IAEA, INDC(NDS)-0833, 2021). A site's number counts its element's sites in the structure's order."], "caution": "Some of these results are doubtful; see the notes after them.", "values": {"sites": {"Ba1": {"Vzz_1e21_V_per_m2": -10.9, "asymmetry": 0.92, "isotope": "137Ba", "quadrupole_coupling_size_MHz": 62.3, "highest_NQR_line_MHz": 35.3}, "Ba2": {"Vzz_1e21_V_per_m2": 11.5, "asymmetry": 0.43, "isotope": "137Ba", "quadrupole_coupling_size_MHz": 65.4, "highest_NQR_line_MHz": 33.7}, "Ag1": {"Vzz_1e21_V_per_m2": 10.7, "asymmetry": 0.27}, "Ag2": {"Vzz_1e21_V_per_m2": 8.36, "asymmetry": 0.14}, "Al1": {"Vzz_1e21_V_per_m2": 0.92, "asymmetry": 0.82, "Vzz_axis": "towards a neighbouring Ag", "isotope": "27Al", "quadrupole_coupling_size_MHz": 3.28, "highest_NQR_line_MHz": 0.893}, "Al2": {"Vzz_1e21_V_per_m2": -1.88, "asymmetry": 0.06, "Vzz_axis": "towards a neighbouring Ag", "isotope": "27Al", "quadrupole_coupling_size_MHz": 6.67, "highest_NQR_line_MHz": 2.0}}}, "structure": {"cell": {"a": 4.459, "b": 11.974, "c": 12.933}, "sites": [["Ba", "2a", 0, 0, 0], ["Ba", "4i", 0, 0, 0.2958], ["Ag", "2d", 0.5, 0, 0.5], ["Ag", "4h", 0, 0.2318, 0.5], ["Al", "8l", 0, 0.3013, 0.1075], ["Al", "8l", 0, 0.3093, 0.3122]], "relaxed_in": "r²SCAN", "starting_structure": "a guess, made by putting other elements into a known structure and scaling its cell"}, "ground_state": {"method": "r²SCAN", "program": "dft", "energy_above_hull_meV_per_atom": 79, "magnetic_order": "none"}, "notes_on_the_results": {"notes": ["By Löwdin's projections, Al1's p orbital along the axis of Vzz holds 0.81 electrons, and the two across it 0.81 each on average; Al2's p orbital along the axis of Vzz holds 0.80 electrons, and the two across it 0.70 each on average. These counts move charge from anions to cations, so they compare only between sites with like neighbours, and to about 0.03 electron. In our tests an imbalance of under 0.2 electron followed the gradient poorly.", "At Ba1, Ba2, Ag1 and Ag2, a coarser mesh of k-points may change the gradient by up to a quarter, or by 0.04 × 10²¹ V/m² where it is small.", "Where the asymmetry is near 1, Vzz's sign and axis say little.", "The remaining notes are on the crystal's structure and ground state.", "The crystal's relaxation moved far from the starting structure."]}, "run_times": {"this_property": ["r²SCAN single point with electric field gradients, 2 runs (14 atoms): 9 s (288 k-points) and 18 s (576 k-points) on 16 vCPUs.", "r²SCAN single point (14 atoms, 288 k-points): 13 s on 16 vCPUs (AMD EPYC).", "Together these used 11 vCPU-minutes."]}}